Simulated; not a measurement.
{"formula": "InGa3N4", "space_group": "P-43m", "property": "piezoelectric response", "method": {"name": "r²SCAN, from the Berry phases and stresses of strained cells, the Born charges and the vibrations at Γ, at 0 K", "program": "dft", "known_error": "In our tests of r²SCAN on three crystals like wurtzite, d₃₃ was 2 to 20% from the measured one, and a soft crystal's coefficients, or those whose electrons' and atoms' parts largely cancel, can be much further off."}, "notes": ["The coefficients are the independent ones of one domain, in Voigt's notation, with x along a and y in the plane of a and b. e is for a held strain, and d for a free crystal.", "The remaining notes are on the crystal's structure and ground state.", "The gap in r²SCAN is typically 20 to 30% too narrow, by our tests."], "structure": {"cell": {"a": 4.623}, "sites": [["In", "1a", 0, 0, 0], ["Ga", "3c", 0, 0.5, 0.5], ["N", "4e", 0.2645, 0.2645, 0.2645]], "relaxed_in": "r²SCAN", "starting_structure": "a calculated one from the Alexandria database"}, "values": {"largest_longitudinal_e_C_per_m2": 0.51, "largest_longitudinal_d_pC_per_N": 1.9, "largest_shear_d_pC_per_N": 3.4, "size_of_hydrostatic_d_pC_per_N": 0.0, "largest_longitudinal_g_mV_m_per_N": 19.7, "largest_thickness_coupling_k2_percent": 0.7, "largest_shear_thickness_coupling_k2_percent": 1.5, "largest_clamped_film_e31f_C_per_m2": 0.44, "largest_harvesting_figure_GPa": 2.0, "e_C_per_m2": {"e14": 0.44}, "d_pC_per_N": {"d14": 3.4}, "elastic_constants_GPa": {"C11": 251, "C12": 144, "C44": 131}}, "ground_state": {"method": "r²SCAN", "program": "dft", "energy_above_hull_meV_per_atom": 55, "magnetic_order": "none"}, "notes_on_the_results": {"notes": ["The longitudinal e is largest in size along [111], at +0.51 C/m². Of that, −1.04 comes from the electrons with the atoms held, and +1.55 from the atoms' shifts, to which the vibration at 516 cm⁻¹ (84% N and 15% Ga, by kinetic energy) gives +1.46.", "A plate's most nearly longitudinal thickness vibration has a coupling k² of up to 0.7%, with the plate's normal along [111]. Along it, the static permittivity with the cell held is 11.0, and the stiffness against stretching is 355 GPa. A shear thickness vibration's k² is up to 1.5%, with the normal along [110]. Its motion is along (x, y, z) = (0.00, 0.00, 1.00), with an e of 0.44 C/m² in size and a stiffness at zero field of 131 GPa. The static permittivity along that normal is 11.0.", "In a film that its substrate holds in the plane, the transverse coefficient e₃₁,f, which is the charge on its faces for a stretch in the plane, is up to 0.44 C/m² in size, with the film's normal along [001]. With that normal, e₃₁,f is −0.44 C/m² for a stretch along (x, y, z) = (0.71, −0.71, 0.00), against +0.44 for one across that. Of the −0.44, +0.90 comes from the electrons with the atoms held, and −1.34 from the atoms' shifts, to which the vibration at 516 cm⁻¹ (84% N and 15% Ga, by kinetic energy) gives −1.27. The harvesting figure e₃₁,f²/ε is up to 2.0 GPa, with the normal along [001], where the film's relative permittivity is 11.0.", "In size, the largest longitudinal d is 1.9 pC/N, along [111]. The largest voltage coefficient g of a plate with electrodes on its faces, which is d over the free crystal's permittivity, both along its normal, is 19.7 mV m/N, along [111]. The largest shear coefficient of any cut is 3.4 pC/N in size, with the field along [001], and the shear in the plane normal to the field. The crystal isn't polar, so an equal pressure on all sides gives no polarisation."]}, "run_times": {"this_property": ["r²SCAN DFPT Γ-point phonons, permittivity and Born charges with their ground state (8 atoms, 256 k-points, 256-point k-mesh for the density and further k-points of its own for the field's response): 55 s on 4 vCPUs (Intel Xeon 6975P-C).", "r²SCAN single point with Berry-phase polarisation, 3 runs (8 atoms, 7×7×7 k-mesh): 12 to 57 s each on 4 vCPUs, summing to 90 s.", "Together these used 9.7 vCPU-minutes."]}}